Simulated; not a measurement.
{"formula": "CoNi7Cu4", "space_group": "P-3m1", "property": "magnetic moments under pressure", "method": {"name": "r²SCAN, from cells of slightly less and more volume with the shape and atoms relaxed, at 0 K", "program": "dft", "known_error": "In our tests of r²SCAN on three strongly magnetic metals, the net moment's fall with pressure was within 12% of the measured one in two of them, but three times too small in YFe₂, and in 29 crystals whose d ln m/d ln V was 1 or more, another meta-GGA found no magnetic order in half, and typically differed by a factor of two in the rest."}, "notes": ["The remaining notes are on the crystal's structure and ground state.", "r²SCAN puts the magnetic metals Cr, Fe and Co too low in energy beside many of their compounds, so one that has been made can seem unstable, most of all where that element is among its competing phases.", "r²SCAN can give a metal moments that are too large, or that the real one lacks, and can choose the wrong order."], "caution": "The crystal's structure or ground state is in some doubt; see the notes after the results.", "values": {"log_moment_slope_with_log_volume": 1.22, "hydrostatic_bulk_modulus_GPa": 198}, "structure": {"cell": {"a": 2.474, "c": 24.446}, "sites": [["Co", "1a", 0, 0, 0], ["Ni", "1b", 0, 0, 0.5], ["Ni", "2c", 0, 0, 0.2509], ["Ni", "2d", "1/3", "2/3", 0.0818], ["Ni", "2d", "1/3", "2/3", 0.332], ["Cu", "2d", "1/3", "2/3", 0.5836], ["Cu", "2d", "1/3", "2/3", 0.8333]], "relaxed_in": "r²SCAN", "starting_structure": "a calculated one from the Alexandria database"}, "ground_state": {"method": "r²SCAN", "program": "dft", "energy_above_hull_meV_per_atom": 39, "magnetic_order": "ferromagnetic", "kind_of_order_is_decided_in_this_method": false}, "notes_on_the_results": {"notes": ["With 2% less and more volume (steps of 0.02 in ln V), and the shape and atoms relaxed, in the same magnetic order, the pressure changes by +4.16 and −3.75 GPa, which is a bulk modulus of 198 GPa. Each 1% of volume changes a by 0.33% and c by 0.34%.", "The integral of the spin density's size, which is 0.63 μB per atom, changes by −2.39% when squeezed and by +2.49% when stretched, so d ln m/d ln V is 1.22. The net moment changes by −0.129 and +0.136 μB per formula unit.", "The remaining notes are on the crystal's structure and ground state.", "The magnetic order is undecided, since the lowest states are too close to rank with confidence."]}, "run_times": {"this_property": ["r²SCAN relaxation in a fixed cell, 7 runs (12 atoms, 800 k-points, spin-polarised, 3 steps): 29 s to 1.7 min each on 16 vCPUs, summing to 8.1 min."]}}